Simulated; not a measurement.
{"formula": "Cs5TlI6", "space_group": "C2/m", "property": "Bader charges", "method": {"name": "r²SCAN+rVV10, with Bader's analysis of the density", "program": "our DFT code", "known_error": "In our tests on over 100 crystals, our DFT code's and VASP's mean charges of an element differed by 0.01 e in the median, and by about 0.3 e at most, in perchlorates, where our DFT code's match a calculation with all the electrons."}, "notes": ["A Bader charge is not an oxidation state: in a salt it's usually smaller, and in an alloy it also counts how the atoms share the space.", "Our own script averages the atoms' charges, and gives any maximum of the density on a bond between two like atoms of a non-metal or metalloid to those atoms.", "The values leave out spin–orbit coupling.", "The remaining notes are on the crystal's structure and ground state.", "Without spin–orbit coupling, the gap in r²SCAN+rVV10 of a halide of Tl or Pb is typically about 10% too narrow.", "With spin–orbit coupling a gap in r²SCAN+rVV10 is usually too narrow, so it needn't be nearer the real one than the gap without."], "structure": {"cell": {"a": 9.25, "b": 16.014, "c": 9.242, "beta": 109.54}, "sites": [["Cs", "2a", 0, 0, 0], ["Cs", "4g", 0, 0.3279, 0], ["Cs", "4h", 0, 0.1648, 0.5], ["Tl", "2d", 0, 0.5, 0.5], ["I", "4i", 0.2666, 0, 0.7441], ["I", "8j", 0.2368, 0.3417, 0.738]], "relaxed_in": "r²SCAN+rVV10", "starting_structure": "a calculated one from the Alexandria database"}, "values": {"mean_charges_e": {"Cs": 0.81, "Tl": 0.62, "I": -0.78}, "mean_basin_volumes_Å3": {"Cs": 42.0, "Tl": 36.6, "I": 61.9}}, "ground_state": {"method": "r²SCAN+rVV10", "program": "our DFT code", "energy_above_hull_meV_per_atom": 47, "magnetic_order": "none"}, "notes_on_the_results": {"notes": ["The basins leave out 4% of the cell, where the density is under 0.001 electrons per bohr³."]}, "run_times": {"this_property": ["Our DFT code, r²SCAN+rVV10 single point with Bader charges (12 atoms, 4×4×4 k-mesh): 41 s on 16 vCPUs (Intel Xeon)."]}}